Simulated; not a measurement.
{"formula": "Mg4Te3S", "space_group": "Pmn2_1", "property": "point defect", "of": {"defect": "interstitial Te"}, "method": {"name": "r²SCAN+rVV10 supercell at one k-point, searched from several starting structures in PBEsol, corrected for its size, and set against HSE06's band edges", "program": "VASP 6.6.1, with our DFT code for the band edges and the permittivity, and pydefect 0.10.1 for the correction", "known_error": "This sort of defect wasn't checked systematically, but donors' levels deeper than 0.1 eV were 0.4 eV from measured ones on average, and anion vacancies' 0.6 eV; formation energies were 0.5 eV off for Schottky and Frenkel pairs, nearly all in halides, and a like calculation of neutral oxygen vacancies was 0.8 eV off."}, "notes": ["Charges from +4 to −2 were calculated, in a supercell of 48 atoms whose images lie 10.5 Å apart. There, at one mean-value k-point, away from Γ, VASP relaxed 32 defect structures with PBEsol, and then, with r²SCAN+rVV10, the best at each charge that the defect held. A relaxation stops, often at its first step in the second functional, once it is predicted to gain under 4 meV more in the first or 8 meV in the second, and that gain is counted. One that runs out of steps may have up to 50 meV left. The size correction (after Kumagai and Oba) uses a static permittivity of 7.1 to 7.6 by axis.", "The band edges are HSE06's, by our DFT code, 3.3 eV apart. Aligned by the mean electrostatic potential, HSE06's valence-band top lies 0.30 eV below r²SCAN+rVV10's, and its conduction-band bottom 0.01 eV below r²SCAN+rVV10's, whose gap is 3.05 eV with the supercell's settings. These values leave out spin–orbit coupling, which narrows the ground state's gap by 0.18 eV. Unless it is said below, a deep level stays put while those edges move, so its depth changes by that edge's shift.", "Each charge's spin was chosen at a k-point that splits degenerate levels, and in PBEsol unless another came close there, so a higher one may be the true one. Only its likeliest places were calculated, so a lower one may have been missed. Only the nearest neighbours are listed, so longer bonds may be left out.", "The remaining notes are on the crystal's structure and ground state.", "The gap in r²SCAN+rVV10 is typically 20 to 30% too narrow, by our tests.", "With spin–orbit coupling a gap in r²SCAN+rVV10 is usually too narrow, so it needn't be nearer the real one than the gap without."], "caution": "Some of these results are doubtful; see the notes after them.", "structure": {"cell": {"a": 8.837, "b": 7.648, "c": 7.172}, "sites": [["Mg", "2a", 0, 0.1335, 0], ["Mg", "2a", 0, 0.8259, 0.4546], ["Mg", "4b", 0.2308, 0.6783, 0.0009], ["Te", "2a", 0, 0.1581, 0.6114], ["Te", "4b", 0.2481, 0.3301, 0.1127], ["S", "2a", 0, 0.8285, 0.1112]], "relaxed_in": "r²SCAN+rVV10", "starting_structure": "a calculated one from the Alexandria database"}, "values": {"stable_charges": null, "transition_levels": null, "formation_energy_with_fermi_level_at_valence_band_top_eV": null, "formation_energy_with_fermi_level_in_mid_gap_eV": null}, "ground_state": {"method": "r²SCAN+rVV10", "program": "our DFT code", "energy_above_hull_meV_per_atom": 28, "magnetic_order": "none"}, "notes_on_the_results": {"notes": ["The defect's levels aren't settled, since at a charge of +4 the whole cell rearranged. Started from the same rearrangement, the perfect supercell gains nothing that matters in PBEsol, so the rearrangement is the defect's own, and reaches too far for this cell.", "The study goes on without counting those runs of the defect, so none of the numbers below is settled. As the Fermi level rises through the gap, the defect's charge goes from +2 to +1, then 0, then −1, then −2. (+2/+1) lies 0.41 eV above the valence-band top and 2.93 eV below the conduction-band bottom. (+1/0) lies 0.78 eV above the valence-band top and 2.56 eV below the conduction-band bottom. (0/−1) isn't settled: it comes out 2.53 eV above the valence-band top and 0.81 eV below the conduction-band bottom, but would move towards the trapped hole's level by as much as that one is too deep. The crossing (0/−2) doesn't depend on that, and lies 2.68 eV above the valence-band top. (−1/−2) lies 2.84 eV above the valence-band top and 0.50 eV below the conduction-band bottom: its hole traps itself on a pair of Te that were 3.36 Å apart, though it is at the point of spreading. That comes from the closed shell's own orbital, counted from the band edge, which avoids the self-interaction that spreads such a carrier. This level moves with that edge, so HSE06's shift is no part of its depth.", "At a charge of −2, it has 6 Mg at 2.76 to 2.93 Å, 1 S at 3.25 Å and 1 Te at 3.36 Å, and 2 Te atoms have moved 0.7 to 0.9 Å away from it. At a charge of 0, it has 3 Mg at 2.72 to 2.90 Å and 1 Te at 2.77 Å, and one Te atom has moved 1.5 Å away from it. At a charge of +1, with one unpaired electron and 55% of the atoms' spin on one Te, it has 2 Te at 2.73 to 3.31 Å and 2 Mg at 2.75 to 3.22 Å, and one Te atom has moved 1.3 Å away from it. At a charge of +2, it has 2 Te at 2.73 to 2.95 Å and 2 Mg at 2.91 to 3.23 Å, and one Te atom has moved 1.3 Å off its site. At a charge of −1 the defect has the trapped hole. It is shared by two Te, which close from 3.36 to 3.11 Å and hold 42% and 30% of its orbital.", "Formation energy, not settled: 1.64 eV with the Fermi level in mid-gap (0.45 eV at the valence-band top and 0.33 eV at the conduction-band bottom), under the conditions of growth that favour the defect most, with a chemical potential, counted from the element at 0 K, of −0.09 eV for Te, in equilibrium with solid MgTe from the Materials Project and solid MgTe₂ from the Materials Project. Under the conditions that favour it least, it costs 1.97 eV more. These energies put the crystal 28 meV per atom above its competing phases of other formulas, which is within the functional's error, so it is taken as level with them, which narrows the chemical potentials' range or fixes them.", "At a charge of +1 the defect can capture an electron from the conduction-band bottom, which frees 2.56 eV. Its luminescence isn't settled, since its levels aren't, so these numbers are only for information. The atoms then move, by 7.2 amu^½ Å in mass-weighted distance, and give 0.55 eV to phonons, so the emission peaks at 2.00 eV. Of that relaxation, 0.11 eV is the correction for the cell's size, mostly for the ions' polarisation beyond it. The motion and its forces are only those within the cell. By the forces that set off that motion, the phonons' mean energy is 20 meV, and so the Huang–Rhys factor is 28. That makes the band 0.24 eV wide at half its height in the cold, and 0.41 eV at 300 K. The two states' parabolas cross 1.8 eV up, which is the classical barrier to capture without light. Any error in HSE06's gap passes into these energies.", "At a charge of +4 at least one starting structure didn't settle, or rearranged the whole cell, and is left out.", "These further numbers aren't settled. Another state at a charge of +4 isn't counted, since the whole cell rearranged. If it is counted, then by r²SCAN+rVV10's own states, at +4, +3, +2, +1, 0, −1 and −2, without the trapped one, the uncounted state at a charge of +4 misses being stable by 0.44 eV.", "The remaining notes are on the crystal's structure and ground state.", "Learned potentials relaxed some other structures of this formula and put them higher, and DFT didn't calculate them, so one may still be lower."]}, "run_times": {"this_property": ["Our DFT code, r²SCAN single point, 2 runs (16 atoms): 15 s (24 k-points) and 38 s (96 k-points) on 4 vCPUs (AMD EPYC).", "Our DFT code, r²SCAN single point with band energies (16 atoms, 24 k-points, bands at 57 k-points): 16 s on 16 vCPUs (AMD EPYC).", "Our DFT code, r²SCAN single point with band energies, 2 runs (16 atoms): 25 s (24 k-points, bands at 11 k-points) and 28 s (54 k-points, bands at 4 k-points) on 4 vCPUs (AMD EPYC).", "Our DFT code, HSE06 single point with band energies (16 atoms, 3×3×3 k-mesh, bands at 3 k-points): 2.4 min on 16 vCPUs (AMD EPYC).", "Our DFT code, r²SCAN DFPT Γ-point phonons, permittivity and Born charges with their ground state (16 atoms, 24 k-points, further k-points of its own for the field's response): 1.7 min on 16 vCPUs (AMD EPYC).", "pydefect, finite-size charge corrections, 44 runs: 2 to 4 s each on 4 vCPUs, summing to 1.9 min.", "Its runs, timed or not, include those on the perfect crystal, and any on an element, but not those behind its hull of competing phases."]}}